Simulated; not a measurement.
{"series": "H that takes the H off one passivated site (at H123, a dangling bond on Si, backed by two O and one Si) in a stack of SiO₂ on strained Si₀.₇₅Ge₀.₂₅(110), by that H", "what_changes": "that H", "about": "These values are gathered from the members' own records, and the series may have further members that aren't given here. A pair of members is compared in the methods that have both. The methods disagree on it if two put it in opposite orders, each by more than any stated margin, and it's otherwise too close to tell if one is within that margin. Signs are counted likewise. A percentage is null where the mean size is within the margin. Agreement between methods doesn't show that they're right.", "quantities": [{"quantity": "the barrier from the start, in eV", "methods_and_checks": ["Plane-wave PAW DFT, with waves that fade out about a cutoff of 510 eV and end at 561, the one k-point (¼, ¼, ¼) and 0.01 eV of Gaussian smearing. A learned potential proposed each route, and r²SCAN and HSE06 each relaxed its ends and its elastic band, unless a member's note says otherwise. The other hybrids are single points on HSE06's path, and the other functionals on r²SCAN's. Each member has its own lowest route, so the partner atoms can differ, as well as what the series changes. A route has a start and an end. Each is this route's own local minimum, with the reactants or the products side by side, and their lowest form can lie well under it. A site alone was relaxed once from the clean stack's structure, with no search for lower forms. Against 10 measured activation energies of H₂'s reaction with dangling bonds and of the H's loss, with zero-point terms, HSE06 was 0.35 eV off on average (16% of their size). That missed our marks, but beat predicting no change between like cases. The others' mean misses were: HISS 0.36 eV (17%), r²SCAN 0.39 eV (18%). At the Si and Ge of a channel, its barriers counted from H₂ in the gas were on average 0.33 eV too low (21%), and its energies to free an H atom 0.48 eV too high (18%). Some of the measured barriers count from H₂ dissolved in the oxide, which could move that first error by 0.1 eV (6%) either way. Those are all in Si, SiGe, SiC or SiO₂, and no other material's, passivant's or step's energy was checked."], "members": [{"member": "H in a bond of the channel, with the charge +1", "note": "The step is Si–H + H in a bond of the channel → bare Si + H₂, in a cell of charge +1.", "HSE06": 1.43, "HISS": 1.61, "r²SCAN": 1.38}, {"member": "H in a bond of the channel, with the charge −1", "note": "The step is Si–H + H in a bond of the channel → bare Si + H₂, in a cell of charge −1. In HSE06 and r²SCAN H233 starts on Si113 alone, and not midway in a bond. In r²SCAN another route's end, with the products placed otherwise, lies 0.52 eV under this one's, so the barrier from there is that much higher.", "HSE06": 2.16, "HISS": 2.42, "r²SCAN": 2.08}, {"member": "a proton on an anion", "note": "The step is Si–H + H on an anion → bare Si + H₂, in a cell of charge +1.", "HSE06": 0.44, "HISS": 0.56, "r²SCAN": 0.33}], "agreement": {"margin": 0.05, "all methods": {"on_each_member's_sign": {"agree": 3, "disagree": 0}, "on_each_pair's_order": {"agree": 3, "disagree": 0}}, "HISS against HSE06": {"on_each_member's_sign": {"agree": 3, "disagree": 0}, "on_each_pair's_order": {"agree": 3, "disagree": 0}, "mean_difference": 0.187, "mean_absolute_difference_as_percent_of_the_mean_size": 13.9, "mean_absolute_difference_in_changes_between_members_as_percent_of_their_mean_size": 8.1}, "r²SCAN against HSE06": {"on_each_member's_sign": {"agree": 3, "disagree": 0}, "on_each_pair's_order": {"agree": 3, "disagree": 0}, "mean_difference": -0.08, "mean_absolute_difference_as_percent_of_the_mean_size": 6.0, "mean_absolute_difference_in_changes_between_members_as_percent_of_their_mean_size": 3.5}}}, {"quantity": "the reverse barrier, in eV", "methods_and_checks": ["Plane-wave PAW DFT, with waves that fade out about a cutoff of 510 eV and end at 561, the one k-point (¼, ¼, ¼) and 0.01 eV of Gaussian smearing. A learned potential proposed each route, and r²SCAN and HSE06 each relaxed its ends and its elastic band, unless a member's note says otherwise. The other hybrids are single points on HSE06's path, and the other functionals on r²SCAN's. Each member has its own lowest route, so the partner atoms can differ, as well as what the series changes. A route has a start and an end. Each is this route's own local minimum, with the reactants or the products side by side, and their lowest form can lie well under it. A site alone was relaxed once from the clean stack's structure, with no search for lower forms. Against 10 measured activation energies of H₂'s reaction with dangling bonds and of the H's loss, with zero-point terms, HSE06 was 0.35 eV off on average (16% of their size). That missed our marks, but beat predicting no change between like cases. The others' mean misses were: HISS 0.36 eV (17%), r²SCAN 0.39 eV (18%). At the Si and Ge of a channel, its barriers counted from H₂ in the gas were on average 0.33 eV too low (21%), and its energies to free an H atom 0.48 eV too high (18%). Some of the measured barriers count from H₂ dissolved in the oxide, which could move that first error by 0.1 eV (6%) either way. Those are all in Si, SiGe, SiC or SiO₂, and no other material's, passivant's or step's energy was checked."], "members": [{"member": "H in a bond of the channel, with the charge +1", "note": "The step is Si–H + H in a bond of the channel → bare Si + H₂, in a cell of charge +1.", "HSE06": 1.21, "HISS": 1.36, "r²SCAN": 1.14}, {"member": "H in a bond of the channel, with the charge −1", "note": "The step is Si–H + H in a bond of the channel → bare Si + H₂, in a cell of charge −1. In HSE06 and r²SCAN H233 starts on Si113 alone, and not midway in a bond. In r²SCAN another route's end, with the products placed otherwise, lies 0.52 eV under this one's, so the barrier from there is that much higher.", "HSE06": 0.67, "HISS": 0.77, "r²SCAN": 0.63}, {"member": "a proton on an anion", "note": "The step is Si–H + H on an anion → bare Si + H₂, in a cell of charge +1.", "HSE06": 0.33, "HISS": 0.41, "r²SCAN": 0.31}], "agreement": {"margin": 0.05, "all methods": {"on_each_member's_sign": {"agree": 3, "disagree": 0}, "on_each_pair's_order": {"agree": 3, "disagree": 0}}, "HISS against HSE06": {"on_each_member's_sign": {"agree": 3, "disagree": 0}, "on_each_pair's_order": {"agree": 3, "disagree": 0}, "mean_difference": 0.11, "mean_absolute_difference_as_percent_of_the_mean_size": 14.9, "mean_absolute_difference_in_changes_between_members_as_percent_of_their_mean_size": 8.0}, "r²SCAN against HSE06": {"on_each_member's_sign": {"agree": 3, "disagree": 0}, "on_each_pair's_order": {"agree": 3, "disagree": 0}, "mean_difference": -0.0433, "mean_absolute_difference_as_percent_of_the_mean_size": 5.9, "mean_absolute_difference_in_changes_between_members_as_percent_of_their_mean_size": 5.7}}}, {"quantity": "the reaction energy, in eV", "methods_and_checks": ["Plane-wave PAW DFT, with waves that fade out about a cutoff of 510 eV and end at 561, the one k-point (¼, ¼, ¼) and 0.01 eV of Gaussian smearing. A learned potential proposed each route, and r²SCAN and HSE06 each relaxed its ends and its elastic band, unless a member's note says otherwise. The other hybrids are single points on HSE06's path, and the other functionals on r²SCAN's. Each member has its own lowest route, so the partner atoms can differ, as well as what the series changes. A route has a start and an end. Each is this route's own local minimum, with the reactants or the products side by side, and their lowest form can lie well under it. A site alone was relaxed once from the clean stack's structure, with no search for lower forms. Against 10 measured activation energies of H₂'s reaction with dangling bonds and of the H's loss, with zero-point terms, HSE06 was 0.35 eV off on average (16% of their size). That missed our marks, but beat predicting no change between like cases. The others' mean misses were: HISS 0.36 eV (17%), r²SCAN 0.39 eV (18%). At the Si and Ge of a channel, its barriers counted from H₂ in the gas were on average 0.33 eV too low (21%), and its energies to free an H atom 0.48 eV too high (18%). Some of the measured barriers count from H₂ dissolved in the oxide, which could move that first error by 0.1 eV (6%) either way. Those are all in Si, SiGe, SiC or SiO₂, and no other material's, passivant's or step's energy was checked."], "members": [{"member": "H in a bond of the channel, with the charge +1", "note": "The step is Si–H + H in a bond of the channel → bare Si + H₂, in a cell of charge +1.", "HSE06": 0.21, "HISS": 0.25, "r²SCAN": 0.24}, {"member": "H in a bond of the channel, with the charge −1", "note": "The step is Si–H + H in a bond of the channel → bare Si + H₂, in a cell of charge −1. In HSE06 and r²SCAN H233 starts on Si113 alone, and not midway in a bond. In r²SCAN another route's end, with the products placed otherwise, lies 0.52 eV under this one's, so the barrier from there is that much higher.", "HSE06": 1.49, "HISS": 1.64, "r²SCAN": 1.45}, {"member": "a proton on an anion", "note": "The step is Si–H + H on an anion → bare Si + H₂, in a cell of charge +1.", "HSE06": 0.11, "HISS": 0.15, "r²SCAN": 0.02}], "agreement": {"margin": 0.05, "all methods": {"on_each_member's_sign": {"agree": 2, "disagree": 0, "too_close_to_tell": 1}, "on_each_pair's_order": {"agree": 3, "disagree": 0}}, "HISS against HSE06": {"on_each_member's_sign": {"agree": 3, "disagree": 0}, "on_each_pair's_order": {"agree": 3, "disagree": 0}, "mean_difference": 0.0767, "mean_absolute_difference_as_percent_of_the_mean_size": 12.7, "mean_absolute_difference_in_changes_between_members_as_percent_of_their_mean_size": 8.0}, "r²SCAN against HSE06": {"on_each_member's_sign": {"agree": 2, "disagree": 0, "too_close_to_tell": 1}, "on_each_pair's_order": {"agree": 3, "disagree": 0}, "mean_difference": -0.0333, "mean_absolute_difference_as_percent_of_the_mean_size": 8.8, "mean_absolute_difference_in_changes_between_members_as_percent_of_their_mean_size": 8.7}}}]}